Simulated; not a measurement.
{"formula": "LiYb2Fe2N3", "space_group": "C2/c", "property": "orbital make-up of the electronic states", "method": {"name": "r²SCAN, with Löwdin's projections of the states", "program": "our DFT code", "known_error": "In our tests on 61 crystals, our DFT code and VASP agreed within 0.05 eV on a centre and 1 point on a share nine times in ten, but another choice of orbitals often changes a share by 10 to 60% of itself, and typically moves a centre by 0.1 eV, or by 0.3 for an early metal's d and 0.7 for a metal's p."}, "notes": ["Our DFT code projects the states on free atoms' orbitals, made orthogonal by Löwdin's method, and our own script averages over energy, so counts and shares are approximate.", "A shell's centre is the mean energy of the middle 80% of its filled states, over all its element's atoms, and its marks are the means around their 10% and 90% points. Its count includes its share of the bonds, so a formally empty shell has one too.", "What a shell has below the lowest energy that is counted, as in the 2s bands of N, O and F, is left out, so its count can be short.", "Energies are from the Fermi level, and states are counted down to −12 eV. A shell may have gaps between its marks, so its centre is a mean and needn't be a level. Weight in a distant band can pull a mark far out, and the centre too.", "Densities of states are of both spins, and are converged to about 5%, except beside narrow peaks and in dips. Those at the Fermi level are averaged over about 0.1 eV, so beside a steep edge they take in its tail.", "The rest of the states lies in shells that aren't named, such as most elements' outer s, or in no orbital, as between the atoms. Most metals' empty p shells aren't projected on, so their neighbours' counts and shares take in part of that weight.", "The d shell of Yb is wide enough to take in part of the neighbours' states, so its weight in the filled states and at the Fermi level can be too high.", "These states are calculated without spin–orbit coupling, which would split Yb 4f.", "The remaining notes are on the crystal's structure and ground state.", "r²SCAN binds trivalent Yb too weakly, by about 0.6 eV for each Yb atom beyond its usual error, and divalent YbCl₂ by 0.4, in our tests against measurement.", "r²SCAN can give a metal moments that are too large, or that the real one lacks, and can choose the wrong order."], "caution": "The crystal's structure or ground state is in some doubt; see the notes after the results.", "values": {"filled_shells": {"Yb 5d": {"electrons_per_atom": 1.4, "centre_eV": -3.71, "lower_mark_eV": -6.1, "upper_mark_eV": -0.8}, "Yb 4f": {"electrons_per_atom": 13.6, "centre_eV": -0.33, "lower_mark_eV": -0.4, "upper_mark_eV": -0.2}, "Fe 3d": {"electrons_per_atom": 6.4, "centre_eV": -3.49, "lower_mark_eV": -5.9, "upper_mark_eV": -1.5}, "N 2p": {"electrons_per_atom": 4.2, "centre_eV": -4.52, "lower_mark_eV": -6.2, "upper_mark_eV": -2.2}}, "states_at_the_fermi_level_per_eV_per_atom": 0.2, "mean_states_per_eV_per_atom_in_ranges_from_the_fermi_level": {"−1.5 to 0 eV": 2.43, "−0.3 to 0 eV": 4.43, "0 to 0.3 eV": 0.3, "0 to 1.5 eV": 0.59}, "shares_at_the_fermi_level_percent": {"Yb 4f": 77, "Fe 3d": 7, "N 2p": 6, "Yb 5d": 6, "the rest": 3}, "states_at_the_fermi_level_per_eV_per_atom_of_its_element": {"Yb 5d": 0.046, "Yb 4f": 0.62, "Fe 3d": 0.059, "N 2p": 0.033}}, "structure": {"cell": {"a": 6.191, "b": 10.727, "c": 6.204, "beta": 94.3}, "sites": [["Li", "4e", 0, 0.1858, 0.25], ["Yb", "8f", 0.2422, 0.0651, 0.9055], ["Fe", "8f", 0.1242, 0.2985, 0.606], ["N", "4e", 0, 0.5701, 0.25], ["N", "8f", 0.1369, 0.1284, 0.5333]], "relaxed_in": "r²SCAN", "starting_structure": "a guess, made by putting other elements into another crystal's structure, and relaxing or resizing it with learned potentials"}, "ground_state": {"method": "r²SCAN", "program": "our DFT code", "energy_above_hull_meV_per_atom": 84, "magnetic_order": "antiferromagnetic"}, "notes_on_the_results": {"notes": ["Within 1.5 eV of the Fermi level the density of states, per eV and atom and averaged over about 0.1 eV, is highest (12.18) at −0.35 eV. It stays above half of that from −0.47 to −0.18 eV. Unaveraged, it is under 0.002, as in a gap or a very light band, from about −1.11 to −0.56 eV.", "The remaining notes are on the crystal's structure and ground state.", "r²SCAN puts ytterbium's filled 4f states too high, which often closes a gap. In that functional the crystal's electrons nearly fill whole bands, so the real one may well be a semiconductor.", "Spin–orbit coupling takes the ground state's density of states at the Fermi level from 0.20 to 1.21 per eV per atom. So large a change may come from a sharp peak, and is then unreliable."]}, "run_times": {"this_property": ["Our DFT code, r²SCAN single point with density of states (16 atoms, 294 k-points, 1,584-point k-mesh for the density of states, spin-polarised): 4.0 min on 16 vCPUs (AMD EPYC)."]}}